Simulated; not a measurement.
{"formula": "Fr2RbTlBr6", "space_group": "Fm-3m", "property": "electric field gradients and quadrupole couplings", "method": {"name": "r²SCAN+rVV10", "program": "dft", "known_error": "In our tests on 74 crystals, 83 quadrupole couplings of various elements lay typically 10% from the measured ones, and within 25% four times in five, though small ones can be far off."}, "notes": ["The gradients are for atoms at rest. Vzz is the tensor's principal value of largest size. A coupling is the size of eQVzz/h, for the isotope's tabulated quadrupole moment Q (Stone, IAEA, INDC(NDS)-0833, 2021).", "Spin–orbit coupling is left out, which can move the gradients at and beside Tl. In our tests it moved some heavy elements' by next to nothing, and Bi's in Bi₂Se₃ by over half.", "The remaining notes are on the crystal's structure and ground state.", "Nearly all the compounds of Fr from which the hull is built are copies of like elements' compounds, so a missing competing phase is likelier than usual.", "The gap of a halide in r²SCAN+rVV10 is typically 25 to 35% too narrow, by our tests."], "structure": {"cell": {"a": 11.79}, "sites": [["Fr", "8c", 0.25, 0.25, 0.25], ["Rb", "4a", 0, 0, 0], ["Tl", "4b", 0.5, 0.5, 0.5], ["Br", "24e", 0.2683, 0, 0]], "relaxed_in": "r²SCAN+rVV10", "starting_structure": "a guess, made by putting other elements into another crystal's structure, with its cell estimated from like compounds, by learned potentials and a fit to DFT's volumes"}, "values": {"sites": {"Fr": {"Vzz_1e21_V_per_m2": 0.0}, "Rb": {"Vzz_1e21_V_per_m2": 0.0}, "Tl": {"Vzz_1e21_V_per_m2": 0.0}, "Br": {"Vzz_1e21_V_per_m2": 25.9, "asymmetry": 0.0, "Vzz_axis": "along ⟨100⟩ (towards a neighbouring Tl)", "isotope": "79Br", "quadrupole_coupling_size_MHz": 193, "highest_NQR_line_MHz": 96.6}}}, "ground_state": {"method": "r²SCAN+rVV10", "program": "dft", "energy_above_hull_meV_per_atom": 40, "magnetic_order": "none"}, "notes_on_the_results": {"notes": ["Among the atoms of Br, Vzz lies along 3 different directions.", "By Löwdin's projections, Br's p orbital along the axis of Vzz holds 1.66 electrons, and the two across it 1.94 each on average. These counts move charge from anions to cations, so they compare only between sites with like neighbours, and to about 0.03 electron. In our tests such counts followed large changes of a gradient, but not always those of about 10%."]}, "run_times": {"this_property": ["r²SCAN+rVV10 single point with electric field gradients (10 atoms, 5×5×5 k-mesh): 21 s on 4 vCPUs (Intel Xeon).", "r²SCAN+rVV10 single point (10 atoms, 5×5×5 k-mesh): 25 s on 4 vCPUs (Intel Xeon).", "Together these used 3.1 vCPU-minutes."]}}